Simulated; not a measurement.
{"formula": "Ba2Nb6O15(TeO3)2", "space_group": "C2/m", "property": "elastic stiffness", "method": {"name": "r²SCAN, from the stresses under small strains with the atoms relaxed, at 0 K", "program": "dft", "known_error": "In our tests of r²SCAN on semiconductors and insulators without moments, the bulk modulus was typically 6% from the measured one (167 crystals), and the shear modulus 4%, mostly too high (57)."}, "notes": ["The values leave out spin–orbit coupling.", "The remaining notes are on the crystal's structure and ground state.", "The gap in r²SCAN is typically 20 to 30% too narrow, by our tests."], "caution": "Some of these results are doubtful; see the notes after them.", "values": {"bulk_modulus_GPa": null, "shear_modulus_GPa": null, "young_modulus_GPa": null, "poisson_ratio": null, "elastically_stable": null, "elastic_constants_GPa": null, "density_g_per_cm3": 5.16}, "structure": {"cell": {"a": 16.757, "b": 5.705, "c": 9.645, "beta": 96.78}, "sites": [["Ba", "4i", 0.1393, 0, 0.5285], ["Nb", "4i", 0.0982, 0, 0.9155], ["Nb", "4i", 0.3234, 0, 0.8308], ["Nb", "4i", 0.4808, 0, 0.3369], ["Te", "4i", 0.2746, 0, 0.2493], ["O", "2a", 0, 0, 0], ["O", "4h", 0, 0.2788, 0.5], ["O", "4i", 0.2095, 0, 0.8496], ["O", "4i", 0.358, 0, 0.3975], ["O", "4i", 0.4183, 0, 0.7209], ["O", "8j", 0.0659, 0.2408, 0.7788], ["O", "8j", 0.145, 0.2489, 0.0535], ["O", "8j", 0.2183, 0.2407, 0.331]], "relaxed_in": "r²SCAN", "starting_structure": "a measured one from the Crystallography Open Database"}, "ground_state": {"method": "r²SCAN", "program": "dft", "energy_above_hull_meV_per_atom": 0, "magnetic_order": "none"}, "notes_on_the_results": {"notes": ["A strain of about 1% moves atoms by up to 0.23 Å, too far for the stresses to be taken as linear in it, so there are no reliable elastic constants. The crystal is very soft along that motion, or unstable. Atoms of the site O6, counting that element's sites in the structure's order, move furthest, one of them roughly along [021], under the strain ε₂ = −1%, ε₄ = +1.5% (x along a and y in the plane of a and b).", "A linear fit to the stresses all the same gives, in GPa, C₁₁ = 243, C₁₂ = 90.7, C₁₃ = 106, C₂₂ = 174, C₂₃ = 69.4, C₃₃ = 170, C₄₄ = 24.8, C₅₅ = 55.3, C₆₆ = 60.3, C₁₅ = −8.0, C₂₅ = −0.6, C₃₅ = −1.9, C₄₆ = 7.8 (atoms relaxed under strains of about 1%, x along a and y in the plane of a and b). Hill's mean of those gives a bulk modulus of 121 GPa and a shear modulus of 46.2 GPa. These numbers may be far off, and don't count as results."]}, "run_times": {"this_property": ["r²SCAN relaxation in a fixed cell for the elastic constants, 8 runs (31 atoms, 45 k-points): from 32 s (7 steps) to 79 s (12 steps) on 16 vCPUs (AMD EPYC), summing to 7.2 min."]}}